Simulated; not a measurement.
{"formula": "AuInAl", "space_group": "P4/nmm", "property": "optical response and colour of a metal", "method": {"name": "r²SCAN", "program": "dft", "known_error": "In our tests on 21 metals, its reflectance near 633 nm missed the measured one by 4 percentage points in the median, but by 19 to 28 in copper, TiN and AuAl₂, and in an earlier test by 38 in VN."}, "notes": ["The spectrum is that of independent particles, without local fields or spin–orbit coupling. The free electrons' damping isn't calculated, but taken as 0.1 eV. The transitions between bands are smeared by 0.1 eV, and their lifetimes, which would smooth peaks and dips, are left out.", "A reflectance is a flat surface's at normal incidence, and the colour is that of its mirror reflection in daylight. They and ε are means over polarisations. The film is free-standing and has that mean ε, and the sunlight is AM1.5G. The sphere is far smaller than the wavelength, and a value for a range is a mean over photon energy. The dip is the lowest clear local minimum from 390 to 750 nm, and its place is only rough.", "r²SCAN puts the filled d bands of Au too high, so any transitions from them begin too low, in a true metal by some tenths of an eV.", "The lowest plasmon is taken as the first energy at which ε₁ rises through zero with an ε₂ under 2, or under 5 if that zero is sharp. The strongest peak of energy loss can lie far higher. Over 8 eV ε₁ often grazes zero, so the plasmon can be many eV wide, and another zero could have counted. Its energy hasn't been tested against measurement."], "structure": {"origin_choice": 2, "cell": {"a": 4.422, "c": 6.325}, "sites": [["Au", "2c", 0.25, 0.25, 0.2855], ["In", "2a", 0.75, 0.25, 0], ["Al", "2b", 0.75, 0.25, 0.5]], "relaxed_in": "r²SCAN", "starting_structure": "a calculated one from the Open Quantum Materials Database"}, "values": {"unscreened_plasma_energy_of_free_electrons_eV": 7.36, "least_unscreened_plasma_energy_over_polarisations_eV": 6.9, "polarisation_of_plasmon_and_onset": "none, as they are those of the mean ε", "lowest_plasmon_eV": 11.36, "interband_onset_eV": null, "reflectance_percent": {"450 nm": 64, "550 nm": 47, "633 nm": 45, "650 nm": 49}, "permittivity_at_633_nm": {"ε1": -1.2, "ε2": 11}, "dip_in_reflectance": {"wavelength_nm": 600, "reflectance_percent": 42}, "interband_ε2": {"0.5 eV": 43, "0.75 eV": 28, "1 eV": 18, "1.25 eV": 12, "1.5 eV": 9.2, "2 eV": 10, "3 eV": 18, "5 eV": 4.5}, "plasmonic_quality_−ε1/ε2_at_633_nm": 0.11, "colour_CIELAB": {"L*": 75, "a*": 2, "b*": -15, "C*": 15}, "sunlight_absorbed_by_an_opaque_piece_percent": 30, "daylight_through_a_10_nm_film_percent": 28, "width_of_hyperbolic_range_eV": 0.0, "absorption_of_a_small_sphere_in_water_um2_per_um3": {"400 to 700 nm": 13, "700 to 1350 nm": 5.2}, "mean_interband_ε2_from_800_to_2500_nm": 20}, "ground_state": {"method": "r²SCAN", "program": "dft", "energy_above_hull_meV_per_atom": 22, "magnetic_order": "none"}, "notes_on_the_results": {"notes": ["The free electrons' plasma energy is 7.36 eV (7.6 across c and 6.9 along c). The mean ε₁ first rises through zero at 2.00 eV, but with an ε₂ of 11 that is too damped to count as a plasmon. The lowest zero that is sharp, or has little loss, is the plasmon at 11.36 eV.", "Up to 8 eV, the mean ε₂ of the transitions between bands has a local peak of 27 at 2.6 eV. It is already over 1 at 0.3 eV, the lowest energy that is looked at, so no onset is given. A clear window, in which it stays under 1 just above the plasmon, is looked for only where the plasmon lies under 5 eV.", "At 633 nm, by axis, ε is −1.8 + 11i across c and 0.19 + 9.3i along c. Depending on the polarisation, it reflects 48% across c and 40% along c, a contrast of 7 points by the unrounded values.", "Between 0.5 and 5 eV, a small sphere of it in water absorbs with its most prominent peak at 1.88 eV, where its cross-section for each volume is 20 μm² per μm³ and ε is −2.5 + 8.8i for the polarisation that absorbs most. By 5 eV that cross-section has risen further, to 115. The sphere's plasmon needs ε₁ near −3.5 and a small ε₂.", "From 1.96 eV to 2.03 eV, ε₁ is negative for one polarisation and positive for another. But to count as hyperbolic it has to be larger in size than ε₂ in both, and no such range is 0.05 eV wide. Within that stretch it comes nearest at 1.98 eV, where ε is −1.3 + 11i across c and 0.94 + 9.5i along c."]}, "run_times": {"this_property": ["r²SCAN single point with independent-particle optics (6 atoms, 490 k-points, 245-point k-mesh for the optics, 72 bands, k·p interpolation between the k-points): 37 s on 4 vCPUs (AMD EPYC)."]}}